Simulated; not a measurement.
{"formula": "Sr3Ir2Sn4", "space_group": "C2/m", "property": "plasma frequency and Fermi velocity", "method": {"name": "r²SCAN", "program": "The DFT code and BoltzTraP2 26.3.1", "known_error": "In our tests on 28 metals, its plasma frequencies missed the measured ones by 13% in the median and were mostly too high, most of all in the magnets Fe and FeSn, at 1.7 and 2.6 times the measured."}, "notes": ["BoltzTraP2 interpolated the bands from 642 irreducible k-points. The sums over the Fermi surface are at 300 K, without spin–orbit coupling. The plasma frequency is Drude's, unscreened. All electrons are taken to have one mean free path λ, which isn't calculated. Correlations that make electrons heavier are left out."], "values": {"plasma_frequency_eV": 2.79, "rms_fermi_velocity_1e5_m_per_s": 3.87, "resistivity_times_mean_free_path_1e-16_ohm_m2": 26.9, "lowest_plasma_frequency_eV": 2.14, "highest_plasma_frequency_eV": 3.32, "resistivity_times_mean_free_path_along_best_axis_1e-16_ohm_m2": 21.7, "resistivity_times_mean_free_path_along_worst_axis_1e-16_ohm_m2": 40.6}, "structure": {"cell": {"a": 11.948, "b": 4.727, "c": 8.961, "beta": 104.25}, "sites": [["Sr", "2a", 0, 0, 0], ["Sr", "4i", 0.388, 0, 0.3084], ["Ir", "4i", 0.3009, 0, 0.6267], ["Sn", "4i", 0.11, 0, 0.402], ["Sn", "4i", 0.2855, 0, 0.9138]], "relaxed_in": "r²SCAN", "starting_structure": "a calculated one from the Alexandria database"}, "ground_state": {"method": "r²SCAN", "program": "dft", "energy_above_hull_meV_per_atom": 48, "magnetic_order": "none"}, "notes_on_the_results": {"notes": ["The plasma frequency is 3.32 eV at 2° from [10−1], 2.77 along b and 2.14 at 19° from [101], with a root mean square of 2.79. On their own k-mesh, these sums have 0.54 states per eV and atom at the Fermi level.", "The resistivity times λ is 21.7 × 10⁻¹⁶ Ω m² at 5° from [10−1], 24.7 along b and 40.6 at 22° from [101], with a harmonic mean of 26.9."]}, "run_times": {"this_property": ["r²SCAN single point with band energies, 5 runs (9 atoms, 200 k-points): from 14 s (bands at 88 k-points) to 25 s (bands at 320 k-points) on 16 vCPUs (AMD EPYC), summing to 91 s.", "BoltzTraP2, band interpolation and Boltzmann transport, 3 runs (9 atoms, 5 bands): from 3 s (88 irreducible k-points) to 4 s (642 irreducible k-points) on 4 vCPUs (AMD EPYC), summing to 10 s.", "Together these used 25 vCPU-minutes."]}}